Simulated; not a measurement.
{"formula": "RbPbIO6", "space_group": "P6_322", "property": "electronic permittivity and Born charges", "method": {"name": "HSE06 perturbation theory, with the ions held, on the structure from r²SCAN", "program": "dft", "known_error": "In our tests of HSE06 on 19 crystals without moments, the electronic permittivity was typically 2% from the measured one, and at worst 35% too low."}, "notes": ["The indices and the reflectance, at normal incidence, hold well below the gap and above the vibrations, and the polarisability is by Clausius and Mossotti's relation. A single permittivity is a mean over directions, and the single index and the reflectance follow from the mean electronic permittivity. The principal indices are listed lowest first, and the birefringence is their spread.", "Tensors have x along a and y in the plane of a and b, and a Born tensor is that of the atom at its site's listed position, with a row for each direction of the field.", "The structure's stability wasn't tested in HSE06.", "The values leave out spin–orbit coupling.", "The remaining notes are on the crystal's structure and ground state.", "The gap in r²SCAN is typically 20 to 30% too narrow, by our tests."], "structure": {"cell": {"a": 5.469, "c": 12.496}, "sites": [["Rb", "2a", 0, 0, 0], ["Pb", "2c", "1/3", "2/3", 0.25], ["I", "2d", "1/3", "2/3", 0.75], ["O", "12i", 0.039, 0.3994, 0.8387]], "relaxed_in": "r²SCAN", "starting_structure": "a calculated one from the Materials Project"}, "values": {"electronic_permittivity": 3.06, "refractive_index": 1.75, "principal_refractive_indices": [1.529, 1.849, 1.849], "birefringence": 0.319, "reflectance_below_the_gap": 0.074, "electronic_polarisability_Å3_per_formula_unit": 15.7, "electronic_permittivity_tensor": [[3.42, 0, 0], [0, 3.42, 0], [0, 0, 2.34]], "born_charges_e": [{"site": "Rb", "mean": 1.31, "tensor": [[1.13, 0, 0], [0, 1.13, 0], [0, 0, 1.69]]}, {"site": "Pb", "mean": 3.93, "tensor": [[4.94, 0, 0], [0, 4.94, 0], [0, 0, 1.93]]}, {"site": "I", "mean": 4.97, "tensor": [[6.17, 0, 0], [0, 6.17, 0], [0, 0, 2.56]]}, {"site": "O", "mean": -1.7, "tensor": [[-2.24, -0.72, 0.2], [-0.63, -1.84, 0.26], [-0.04, 0.25, -1.03]]}]}, "ground_state": {"method": "r²SCAN", "program": "dft", "energy_above_hull_meV_per_atom": 33, "magnetic_order": "none"}, "run_times": {"this_property": ["HSE06 single point (18 atoms, 32 k-points): 30 s on 16 vCPUs (AMD EPYC).", "HSE06 DFPT permittivity and Born charges with their ground state (18 atoms, 32 k-points, further k-points of its own for the field's response): 91 s on 32 vCPUs (AMD EPYC).", "Together these used 57 vCPU-minutes."]}}